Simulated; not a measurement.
{"formula": "HgCl", "space_group": "I4/mmm", "property": "the optical frequencies, with the atoms that move in each", "method": {"name": "lattice dynamics at Γ, starting from the crystal as relaxed in r²SCAN+rVV10", "program": "our DFT code", "run_in": "r²SCAN+rVV10", "as_run": ["Our DFT code calculated the vibrations at Γ from displacements in r²SCAN+rVV10, for the relaxed crystal."], "in_general": "The harmonic frequencies at the zone centre of the primitive cell are calculated in the ground state's own method and magnetic order, for a metal or an insulator. They leave out the longitudinal shift, anharmonicity and the rest of the zone, so they can't show that a crystal is stable. Against 15 or more crystals' measurements, r²SCAN's and HSE06's highest frequency was typically 2 or 3% off, more if soft. Our DFT code gives the force constants, or VASP the forces on displaced atoms, from which our own scripts take them. The scripts impose the crystal's symmetry and the acoustic sum rule, and find the modes."}, "notes": ["Our DFT code calculated the vibrations at Γ from displacements in r²SCAN+rVV10, for the relaxed crystal."], "structure": {"cell": {"a": 4.411, "c": 11.014}, "sites": [["Hg", "4e", 0, 0, 0.1161], ["Cl", "4e", 0, 0, 0.3389]], "relaxed_in": "r²SCAN+rVV10", "starting_structure": "a measured one from the Crystallography Open Database"}, "values": {"lowest_optical_vibration_at_Γ_in_cm⁻¹": 41, "highest_vibration_at_Γ_without_the_longitudinal_shift_in_cm⁻¹": 266}, "notes_on_the_results": {"notes": ["Optical vibrations at Γ in cm⁻¹, each with the element that has the largest share of its kinetic energy: 41 (×2, 99% Hg), 78 (×2, 85% Cl), 142 (×2, 99% Cl), 161 (71% Hg), 223 (85% Cl), 266 (71% Cl). In a polar crystal these are the transverse frequencies.", "Each element's frequency in cm⁻¹, if one of its atoms moved in every primitive cell, all in step, with the other atoms held, as a root mean square over sites and directions: Hg 93 and Cl 158. The root mean square of all the frequencies at Γ, with the three acoustic ones as zero, is 130 cm⁻¹."]}, "run_times": {"this_calculation": ["Our DFT code, r²SCAN+rVV10 finite-difference Γ-point phonons with their ground state (4 atoms, 75 k-points): 3.0 min on 4 vCPUs (Intel Xeon)."]}}